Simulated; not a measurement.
{"formula": "Mg6ZnSn", "space_group": "P4/mmm", "property": "relaxed structure and formation energy", "method": {"name": "r²SCAN", "program": "dft", "known_error": "On alloys and other crystals with few anions or none in our tests, it missed measured formation enthalpies by 0.05 eV per atom and volumes by 1.5% on average. Its competing phases and elements may have used any of our builds. Put on one zero, their energies agreed within 0.13 meV per atom in nine of ten, but about one magnetic run in fifty ended in another state."}, "notes": ["A learned potential took the relaxation's first steps, and DFT finished it. No distortion of lower symmetry was looked for, except any that an order of spins or orbitals brings, so the crystal may be unstable against one.", "The values with spin–orbit coupling rest on a further run, with no atom moved. All the others leave it out.", "The hull is built from a list of measured and predicted phases of these elements, in the same method. Most of those were relaxed by a learned potential and then loosely by DFT, which in a few left the potential's cell as it was.", "The states at the Fermi level are averaged over about 0.1 eV.", "A label such as Mg1 counts that element's sites, in the structure's order.", "The formation energy is relative to hcp Mg, hcp Zn and grey Sn.", "r²SCAN puts grey tin, the reference for Sn, about 0.1 eV per atom too far below white tin, the metal (against the real difference in Mehl et al., arXiv:2010.07168). So a metal's formation energy can be about 0.1 eV too high for each Sn atom, as our fit to measured intermetallics also finds, with a wide scatter. That changes its energy above the hull only where elemental Sn is a competing phase."], "caution": "Some of these results are doubtful; see the notes after them.", "values": {"formation_energy_eV_per_atom": -0.071, "energy_above_hull_meV_per_atom": 58, "cohesive_energy_eV_per_atom": 1.95, "band_gap_eV": 0.0, "states_at_fermi_level_per_eV_per_atom": 0.37, "unenhanced_sommerfeld_coefficient_mJ_per_K2_per_mol_of_atoms": 0.87, "density_g_per_cm3": 3.26, "volume_Å3_per_atom": 21.02, "magnetic_order": "none", "formation_energy_with_spin_orbit_eV_per_atom": -0.071, "band_gap_with_spin_orbit_eV": 0.0, "states_at_fermi_level_with_spin_orbit_per_eV_per_atom": 0.37, "dimensions_of_bonding": 3, "is_polar": false, "nearest_neighbours_Å": {"Mg–Mg": 3.03, "Mg–Zn": 3.03, "Mg–Sn": 3.1}, "neighbours": {"Mg1": "8 Mg at 3.03 Å and 4 Zn at 3.10 Å [cuboctahedron]", "Mg2": "4 Sn at 3.10 Å and 8 Mg at 3.16 Å", "Mg3": "8 Mg (2 at 3.03, 4 at 3.10 and 2 at 3.16 Å), 2 Zn at 3.03 Å and 2 Sn at 3.16 Å [cuboctahedron]", "Zn": "12 Mg (8 at 3.03 and 4 at 3.10 Å) [cuboctahedron]", "Sn": "12 Mg (4 at 3.10 and 8 at 3.16 Å) [cuboctahedron]"}, "lowest_mixture_of_other_formulas": [{"formula": "Mg", "share_of_atoms": 0.438}, {"formula": "Mg2Sn", "space_group": "Fm-3m", "share_of_atoms": 0.375, "formation_energy_eV_per_atom": -0.26, "structure_is_from": "the Materials Project"}, {"formula": "MgZn2", "space_group": "P6_3/mmc", "share_of_atoms": 0.188, "formation_energy_eV_per_atom": -0.165, "structure_is_from": "the Materials Project"}], "energy_above_that_mixture_meV_per_atom": 58}, "structure": {"cell": {"a": 4.382, "c": 8.757}, "sites": [["Mg", "1a", 0, 0, 0], ["Mg", "1b", 0, 0, 0.5], ["Mg", "4i", 0, 0.5, 0.2392], ["Zn", "1c", 0.5, 0.5, 0], ["Sn", "1d", 0.5, 0.5, 0.5]], "relaxed_in": "r²SCAN", "before_relaxation": {"source": "a calculated one from the Alexandria database", "space_group": "P4/mmm", "cell": {"a": 4.404, "c": 8.858}, "sites": [["Mg", "1a", 0, 0, 0], ["Mg", "1b", 0, 0, 0.5], ["Mg", "4i", 0, 0.5, 0.2398], ["Zn", "1c", 0.5, 0.5, 0], ["Sn", "1d", 0.5, 0.5, 0.5]]}}, "notes_on_the_results": {"notes": ["Learned potentials relaxed some other structures of this formula and put them higher, and DFT didn't calculate them, so one may still be lower. The nearest is in space group Amm2, and is estimated to lie about 50 meV per atom higher.", "The relaxed crystal is itself among the listed phases, one from Alexandria.", "No moments survive from a start with parallel spins."]}, "run_times": {"relaxation_and_ground_state": ["The learned potential PET-MAD, first guess at the structure, which DFT may not use (8 atoms): 13 s on 4 vCPUs (AMD EPYC).", "r²SCAN single point, 4 runs (8 atoms): from 7 s (192 k-points, light settings) to 13 s (512 k-points) on 4 vCPUs (AMD EPYC), summing to 41 s.", "r²SCAN relaxation (8 atoms, 216 k-points, 5 steps): 16 s on 4 vCPUs (AMD EPYC).", "r²SCAN relaxation (8 atoms, 512 k-points, 4 steps): 10 s on 16 vCPUs (AMD EPYC).", "r²SCAN single point with band energies (8 atoms, 294 k-points, bands at 144 k-points): 6 s on 16 vCPUs (AMD EPYC).", "r²SCAN single point with density of states (8 atoms, 128 k-points, 1,024-point k-mesh for the density of states): 13 s on 4 vCPUs (AMD EPYC).", "r²SCAN+SOC single point with density of states (8 atoms, 128 k-points, 1,024-point k-mesh for the density of states): 14 s on 16 vCPUs (AMD EPYC).", "Together these used 14 vCPU-minutes."]}}